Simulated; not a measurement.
{"material": "amorphous Si₉₃Al₇ oxynitride with 35% N", "nominal_atomic_percent": {"Al": 2.62, "N": 21.9, "O": 40.68, "Si": 34.8}, "how_its_cells_were_made": "The learned potential PET-MAD-S 1.6 cooled 6 melts of about 102 atoms (starting temperature 3600 to 4500 K) at 78 to 99 K/ps, with its pressure corrected to DFT's, to 45% of their starting temperature, and then to 300 K in a few ps. VASP, in r²SCAN+rVV10 without spin, then relaxed each glass's atoms and volume at 0 K. Springs kept the hot anions from pairing. So fast a quench leaves more disorder than a real glass has, and the composition may really crystallise or unmix.", "cells": 6, "density": {"method": "The volume that VASP's r²SCAN+rVV10 gave after the learned potential's quench.", "known_error": "It was 4% from the measured density (root mean square) in 45 oxide glasses and dense films.", "g_per_cm3": 2.58}, "thermal_conductivity": {"method": "Calculated by the harmonic theory of Allen and Feldman, in r²SCAN+rVV10 without spin, by our plane-wave PAW DFT code. That relaxed each cell's atoms again at its volume, to 0.003 eV/Å, and found its force constants by perturbation theory, at 500 eV and Γ. They were interpolated to 4×4×4 wavevectors, with the long-ranged forces of the Born charges. A mode's diffusivity sums its couplings to the others by the heat flux, and we gave that sum's delta function a Gaussian's standard deviation of 1.5 to 1.7 meV, which is four spacings of the lower half of the modes. The modes have Bose–Einstein statistics, and the structure is frozen at every temperature. Anharmonicity, the long free paths of sound waves, any electrons' heat and a film's interfaces are left out.", "known_error": "It usually reads low, and it failed its check on films. For about 55 bulk oxide glasses at room temperature, it gave a median 0.8 of the measured value, and 0.65 to 1.1 for eight in ten. About a quarter of those were measured as diffusivities, which we multiplied by our own heat capacities. For 19 oxide and nitride films the median was 0.8 too, but that range was 0.5 to 1.6, and it predicted the changes between one laboratory's films no better than assuming none. In–Zn and In–Ga–Zn oxides read 0.45 to 0.75, and no oxide of Hf or Zr could be checked. Other temperatures are nearly unchecked, and the cold values can be much lower still, as Si₃N₄'s was at 100 K.", "numerical_tests": "In tests on three to fourteen oxide cells each, other k-points, a higher cutoff or HSE06 moved the value at 300 K by under 2%. Twice the atoms moved Al₂O₃'s by 2%, and SiO₂'s by −1 ± 8%. VASP's force constants, with our own sum, agreed within 3% in two cells.", "at_300_k_w_per_m_k": 1.05, "its_standard_error_over_the_cells": 0.02, "by_cell_at_300_k_w_per_m_k": {"1": 1.0, "2": 1.08, "3": 1.06, "4": 1.01, "5": 1.1, "6": 1.04}, "thermal_diffusivity_at_300_k_mm2_per_s": 0.566, "by_temperature_w_per_m_k": {"100 K": 0.443, "150 K": 0.668, "200 K": 0.833, "250 K": 0.956, "300 K": 1.05, "400 K": 1.18, "500 K": 1.26, "600 K": 1.31}}, "minimum_thermal_conductivity": {"method": "Cahill and Pohl's formula, for comparison, with the speeds of sound from Voigt's averages of VASP's r²SCAN+rVV10 elastic constants. For those a learned potential proposed how the ions follow a strain.", "known_error": "For about 75 oxides and nitrides, the value at 300 K was a median 1.0 times the measured one, and 0.7 to 1.6 for eight in ten. Such cells' Young's moduli average about a fifth under the measured ones, so the speeds are probably a tenth low.", "longitudinal_and_transverse_speeds_km_per_s": [7.54, 4.4], "at_300_k_w_per_m_k": 1.3, "at_high_temperature_w_per_m_k": 1.6}, "thermodynamics": {"method": "Our harmonic sums over the same r²SCAN+rVV10 modes of our DFT code, at constant volume.", "known_error": "They weren't checked against measurements. They leave out anharmonicity, expansion, the glass transition and the configurational entropy.", "heat_capacity_j_per_g_k": {"100 K": 0.218, "150 K": 0.372, "200 K": 0.507, "250 K": 0.622, "300 K": 0.72, "400 K": 0.868, "500 K": 0.968, "600 K": 1.04}, "vibrational_entropy_at_300_k_j_per_k_and_mole_of_atoms": 12.3, "zero_point_energy_mev_per_atom": 106.0}, "vibrations": {"method": "Our sums over the same harmonic r²SCAN+rVV10 modes and Allen–Feldman diffusivities of our DFT code, with the cells pooled. A participation ratio is 1 where all atoms share a mode's energy equally.", "known_error": "They weren't checked against measurements. In four cells of various glasses, VASP's wavenumbers agreed within about 5 cm⁻¹ (root mean square). So small a cell describes the lowest band poorly, and overstates a localised mode's participation ratio.", "columns": ["per cent of the modes", "their mean diffusivity in mm²/s", "per cent of the conductivity at 300 K", "their mean participation ratio at Γ", "per cent of the infrared intensity at Γ, by the Born charges of every cell"], "by_wavenumber_per_cm": {"0 to 100": [3.0, 1.208, 11.1, 0.39, 0.1], "100 to 200": [10.0, 0.811, 23.6, 0.48, 0.4], "200 to 300": [12.5, 0.666, 22.6, 0.47, 1.3], "300 to 400": [13.5, 0.565, 18.5, 0.48, 4.2], "400 to 500": [11.6, 0.426, 10.4, 0.47, 7.7], "500 to 600": [6.7, 0.376, 4.4, 0.41, 4.5], "600 to 700": [6.5, 0.353, 3.3, 0.32, 4.5], "700 to 800": [8.1, 0.268, 2.5, 0.32, 8.5], "800 to 900": [7.3, 0.194, 1.3, 0.23, 15.2], "900 to 1000": [5.8, 0.161, 0.6, 0.15, 19.2], "1000 to 1100": [7.2, 0.233, 0.9, 0.2, 20.8], "1100 to 1200": [5.6, 0.281, 0.6, 0.17, 10.3], "1200 to 1300": [1.9, 0.183, 0.1, 0.07, 2.5], "1300 to 1400": [0.2, 0.04, 0.0, 0.02, 0.5], "1400 to 1500": [0.1, 0.039, 0.0, 0.02, 0.2]}}, "dielectric_response": {"method": "Perturbation theory in r²SCAN+rVV10 by our DFT code, on a shifted 2×2×2 mesh, with the ions' part from the harmonic modes at Γ. One soft mode can dominate that part in a cell, so these are medians over every cell.", "known_error": "These weren't themselves checked against measurements. In 356 oxide cells both constants were a median 2% above those of a method in VASP, whose static constant erred by about 25% against measured oxides. That one was 1.6 to 1.8 times too high for five of nine films with much La or Zr, and only 0.4 to 0.6 of the four highest measured constants, those of Nb₂O₅, SrTa₂O₆, LaLuO₃ and a bismuth borate.", "electronic_dielectric_constant": 2.81, "static_dielectric_constant": 5.62, "mean_born_charges_e": {"Al": 2.65, "N": -2.09, "O": -1.78, "Si": 3.19}}, "run_times": ["r²SCAN+rVV10 relaxation, perturbation theory with a field and Allen–Feldman sums in our DFT code, 6 runs (96 to 104 atoms): 339 to 394 s each on 16 vCPUs (AMD EPYC)."]}